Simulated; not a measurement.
{"formula": "Zr2PdZn2", "space_group": "C2/m", "property": "optical response and colour of a metal", "method": {"name": "r²SCAN", "program": "dft", "known_error": "In our tests on 21 metals, its reflectance near 633 nm missed the measured one by 4 percentage points in the median, but by 19 to 28 in copper, TiN and AuAl₂, and in an earlier test by 38 in VN."}, "notes": ["The spectrum is that of independent particles, without local fields or spin–orbit coupling. The free electrons' damping isn't calculated, but taken as 0.1 eV. The transitions between bands are smeared by 0.1 eV, and their lifetimes, which would smooth peaks and dips, are left out.", "A reflectance is a flat surface's at normal incidence, and the colour is that of its mirror reflection in daylight. They and ε are means over polarisations. The film is free-standing and has that mean ε, and the sunlight is AM1.5G. The sphere is far smaller than the wavelength, and a value for a range is a mean over photon energy.", "The lowest plasmon is taken as the first energy at which ε₁ rises through zero with an ε₂ under 2, or under 5 if that zero is sharp. The strongest peak of energy loss can lie far higher. Over 8 eV ε₁ often grazes zero, so the plasmon can be many eV wide, and another zero could have counted. Its energy hasn't been tested against measurement."], "caution": "The crystal's structure or ground state is in some doubt; see the notes after the results.", "values": {"unscreened_plasma_energy_of_free_electrons_eV": 3.14, "least_unscreened_plasma_energy_over_polarisations_eV": 2.84, "polarisation_of_plasmon_and_onset": "in the direction in which the crystal conducts best", "lowest_plasmon_eV": 14.4, "interband_onset_eV": null, "reflectance_percent": {"450 nm": 50, "550 nm": 55, "633 nm": 58, "650 nm": 59}, "permittivity_at_633_nm": {"ε1": -5.9, "ε2": 19}, "interband_ε2": {"0.5 eV": 82, "0.75 eV": 60, "1 eV": 49, "1.25 eV": 36, "1.5 eV": 27, "2 eV": 18, "3 eV": 13, "5 eV": 7.2}, "plasmonic_quality_−ε1/ε2_at_633_nm": 0.31, "colour_CIELAB": {"L*": 79, "a*": 1, "b*": 4, "C*": 4}, "sunlight_absorbed_by_an_opaque_piece_percent": 38, "daylight_through_a_10_nm_film_percent": 26, "width_of_hyperbolic_range_eV": 0.0, "absorption_of_a_small_sphere_in_water_um2_per_um3": {"400 to 700 nm": 17, "700 to 1350 nm": 4.9}, "mean_interband_ε2_from_800_to_2500_nm": 48}, "structure": {"cell": {"a": 9.966, "b": 4.4, "c": 8.606, "beta": 110.09}, "sites": [["Zr", "4i", 0.0255, 0, 0.339], ["Zr", "4i", 0.1734, 0, 0.0887], ["Pd", "4i", 0.267, 0, 0.6737], ["Zn", "4i", 0.3652, 0, 0.4251], ["Zn", "4i", 0.4722, 0, 0.1276]], "relaxed_in": "r²SCAN", "starting_structure": "a calculated one from the Alexandria database"}, "ground_state": {"method": "r²SCAN", "program": "dft", "energy_above_hull_meV_per_atom": 104, "magnetic_order": "none"}, "notes_on_the_results": {"notes": ["The free electrons' plasma energy is 3.14 eV (3.7 at 17° from a, 2.8 at 37° from c and 2.8 along b). The plasmon is given for light polarised in the direction in which the crystal conducts best. With the transitions between bands, the lowest plasmon lies at 14.40 eV, where that polarisation's ε₁ rises through zero and ε₂, with the free electrons' part, is 0.78.", "For light polarised in the direction in which the crystal conducts best, the ε₂ of the transitions between bands is already over 1 at 0.3 eV, the lowest energy that is looked at, so no onset is given. A clear window, in which it stays under 1 just above the plasmon, is looked for only where the plasmon lies under 5 eV.", "At 633 nm, by axis, ε is −12 + 25i at 25° from c, −3.2 + 16i along b and −2.2 + 16i at 46° from a. Depending on the polarisation, the reflectance runs from 53 to 67%, a contrast of 14 points.", "The absorption of a small sphere of it in water has no strong, clear peak between 0.5 and 5 eV, but rises to 68 μm² per μm³ by 5 eV. The sphere's plasmon needs ε₁ near −3.5 and a small ε₂.", "From 2.36 eV to 4.16 eV, ε₁ is negative for one polarisation and positive for another, and that is the widest of several such stretches. But to count as hyperbolic it has to be larger in size than ε₂ in both, and no such range is 0.05 eV wide. Within that stretch it comes nearest at 3.80 eV, where ε is −3.7 + 9.4i at 10° from c and 1.3 + 10i at 30° from a.", "The remaining notes are on the crystal's structure and ground state.", "Started from a learned potential's guess instead, DFT relaxes the crystal into another form, with space group C2/m and 17.99 Å³ per atom, which is 5 meV per atom lower, and which the energy above the hull doesn't count."]}, "run_times": {"this_property": ["r²SCAN single point with independent-particle optics (10 atoms, 384 k-points, 192-point k-mesh for the optics, 152 bands, k·p interpolation between the k-points): 91 s on 16 vCPUs (Intel Xeon)."]}}